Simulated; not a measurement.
{"formula": "ErZnGa", "space_group": "P6_3/mmc", "property": "orbital make-up of the electronic states", "method": {"name": "r²SCAN, with Löwdin's projections of the states", "program": "our DFT code", "known_error": "In our tests on 61 crystals, our DFT code and VASP agreed within 0.05 eV on a centre and 1 point on a share nine times in ten, but another choice of orbitals often changes a share by 10 to 60% of itself, and typically moves a centre by 0.1 eV, or by 0.3 for an early metal's d and 0.7 for a metal's p."}, "notes": ["Our DFT code projects the states on free atoms' orbitals, made orthogonal by Löwdin's method, and our own script averages over energy, so counts and shares are approximate.", "A shell's centre is the mean energy of the middle 80% of its filled states, over all its element's atoms, and its marks are the means around their 10% and 90% points. Its count includes its share of the bonds, so a formally empty shell has one too.", "In our tests against measurement (in arXiv:1505.05245 and arXiv:2007.11150), r²SCAN put the d states of Zn and Cd 1.6 to 3.2 eV too high.", "Energies are from the Fermi level, and states are counted down to −17 eV. A shell may have gaps between its marks, so its centre is a mean and needn't be a level. Weight in a distant band can pull a mark far out, and the centre too.", "Densities of states are of both spins, and are converged to about 5%, except beside narrow peaks and in dips. Those at the Fermi level are averaged over about 0.1 eV, so beside a steep edge they take in its tail.", "The rest of the states lies in shells that aren't named, such as most elements' outer s, or in no orbital, as between the atoms. Most metals' empty p shells aren't projected on, so their neighbours' counts and shares take in part of that weight.", "The d shell of Er is wide enough to take in part of the neighbours' states, so its weight in the filled states and at the Fermi level can be too high.", "The remaining notes are on the crystal's structure and ground state.", "A real form can lie above another if it is made at high pressure or temperature. DFT can also misrank two forms, as r²SCAN puts rutile above anatase, and hcp Co above bcc.", "Er is calculated as trivalent, with its 4f electrons held in the core, so their moment and levels are left out. Its PAW file is pslibrary's, regenerated with an added f projector that was set by agreement with VASP."], "structure": {"cell": {"a": 4.322, "c": 7.187}, "sites": [["Er", "2a", 0, 0, 0], ["Zn", "2c", "1/3", "2/3", 0.25], ["Ga", "2d", "1/3", "2/3", 0.75]], "relaxed_in": "r²SCAN", "starting_structure": "a calculated one from the Materials Project"}, "values": {"filled_shells": {"Er 5d": {"electrons_per_atom": 2.3, "centre_eV": -2.34, "lower_mark_eV": -6.8, "upper_mark_eV": -0.3}, "Zn 3d": {"electrons_per_atom": 9.9, "centre_eV": -7.55, "lower_mark_eV": -7.9, "upper_mark_eV": -7.3}, "Ga 4s": {"electrons_per_atom": 1.3, "centre_eV": -6.76, "lower_mark_eV": -8.6, "upper_mark_eV": -3.2}, "Ga 4p": {"electrons_per_atom": 3.0, "centre_eV": -2.31, "lower_mark_eV": -5.9, "upper_mark_eV": -0.6}}, "states_at_the_fermi_level_per_eV_per_atom": 0.37, "mean_states_per_eV_per_atom_in_ranges_from_the_fermi_level": {"−1.5 to 0 eV": 0.53, "−0.3 to 0 eV": 0.41, "0 to 0.3 eV": 0.38, "0 to 1.5 eV": 0.37}, "shares_at_the_fermi_level_percent": {"Er 5d": 69, "Ga 4p": 21, "Zn 3d": 2, "Ga 4s": 1, "the rest": 8}, "states_at_the_fermi_level_per_eV_per_atom_of_its_element": {"Er 5d": 0.78, "Zn 3d": 0.017, "Ga 4s": 0.007, "Ga 4p": 0.23}}, "ground_state": {"method": "r²SCAN", "program": "our DFT code", "energy_above_hull_meV_per_atom": 33, "magnetic_order_without_4f_moments": "none"}, "notes_on_the_results": {"notes": ["Within 1.5 eV of the Fermi level the density of states, per eV and atom and averaged over about 0.1 eV, is highest (0.69) at −1.10 eV. It stays above half of that from −2.38 to +0.72 eV, which reaches beyond those 1.5 eV. Within 1.5 eV of the Fermi level it is lowest (0.32) at +0.95 eV.", "The remaining notes are on the crystal's structure and ground state.", "The crystal lies 33 meV per atom above another structure of this formula, one from the Materials Project in space group P6_3mc."]}, "run_times": {"this_property": ["Our DFT code, r²SCAN single point with density of states (6 atoms, 500 k-points, 2,916-point k-mesh for the density of states): 30 s on 4 vCPUs (AMD EPYC)."]}}